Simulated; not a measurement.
{"formula": "Ag2CdO4", "space_group": "I4_1/a", "property": "point defect", "of": {"defect": "Ag vacancy"}, "method": {"name": "r²SCAN supercell at one k-point, searched from several starting structures in PBEsol, corrected for its size, and set against HSE06's band edges", "program": "VASP 6.6.1, with our DFT code for the band edges and the permittivity, and pydefect 0.10.1 for the correction", "known_error": "This sort of defect wasn't checked systematically, but donors' levels deeper than 0.1 eV were 0.4 eV from measured ones on average, and anion vacancies' 0.6 eV; formation energies were 0.5 eV off for Schottky and Frenkel pairs, nearly all in halides, and a like calculation of neutral oxygen vacancies was 0.8 eV off."}, "notes": ["Charges from +3 to −3 were calculated, in a supercell of 70 atoms whose images lie 10.0 Å apart. There, at one mean-value k-point, away from Γ, VASP relaxed 51 defect structures with PBEsol, and then, with r²SCAN, the best at each charge that the defect held. A relaxation stops, often at its first step in the second functional, once it is predicted to gain under 4 meV more in the first or 8 meV in the second, and that gain is counted. One that runs out of steps may have up to 50 meV left. The size correction (after Kumagai and Oba) uses a static permittivity of 11.9 to 16.8 by axis.", "At a charge of −1 or above, the vacancy's holes can bond the anions around it in many ways. So further starting structures brought those anions together, or moved one towards the empty site. The most promising new structures, if any, were also relaxed in r²SCAN, and count where it finds them clearly lower. A still lower one isn't ruled out.", "The remaining notes are on the crystal's structure and ground state.", "The gap of an oxide of Zn, Cd, In or tetravalent Sn in r²SCAN is often half the real one."], "caution": "Some of these results are doubtful; see the notes after them.", "values": {"host_band_gap_eV": 2.15, "stable_charges": [3, 2, 1, 0, -1], "transition_levels": [{"charges": "+3/+2", "above_valence_band_eV": 0.5, "below_conduction_band_eV": 1.65}, {"charges": "+2/+1", "above_valence_band_eV": 1.39, "below_conduction_band_eV": 0.76}, {"charges": "+1/0", "above_valence_band_eV": 1.51, "below_conduction_band_eV": 0.64}, {"charges": "0/-1", "above_valence_band_eV": 1.64, "below_conduction_band_eV": 0.51}], "formation_energy_with_fermi_level_at_valence_band_top_eV": {"+3": -0.21, "+2": 0.29, "+1": 1.68, "0": 3.19, "-1": 4.83, "-2": 7.52, "-3": 9.75}, "formation_energy_with_fermi_level_in_mid_gap_eV": 2.44, "growth_for_these_energies": {"chemical_potentials_from_elements_at_0_K_eV": {"Ag": -0.17}, "in_equilibrium_with": ["solid AgO from the Materials Project", "solid CdO from the Materials Project"]}, "unpaired_electrons": {"+3": 0, "+2": 1, "+1": 0, "0": 1, "-1": 0}, "capture_of_a_carrier": {"charge_before": 1, "captures": "hole", "zero_phonon_line_eV": 1.39, "relaxation_energy_eV": 0.69, "mean_phonon_energy_meV": 45, "huang_rhys_factor": 15.2, "classical_barrier_to_nonradiative_capture_eV": 0.18, "emission_peak_if_radiative_eV": 0.7, "emission_width_at_300_K_eV": 0.49}}, "structure": {"origin_choice": 2, "cell": {"a": 5.874, "c": 10.033}, "sites": [["Ag", "8c", 0, 0, 0], ["Cd", "4b", 0, 0.25, 0.625], ["O", "16f", 0.1541, 0.0503, 0.8245]], "relaxed_in": "r²SCAN", "starting_structure": "a guess, made by putting other elements into another crystal's structure, and relaxing or resizing it with learned potentials"}, "ground_state": {"method": "r²SCAN", "program": "our DFT code", "energy_above_hull_meV_per_atom": 0, "magnetic_order": "none"}, "notes_on_the_results": {"notes": ["Aligned by the mean electrostatic potential, HSE06's valence-band top lies 0.87 eV below r²SCAN's, and its conduction-band bottom 0.21 eV above r²SCAN's, whose gap is 1.08 eV with the supercell's settings. Unless it is said below, a deep level stays put while those edges move, so its depth changes by that edge's shift.", "At a charge of −1, one O atom nearby moves 1.2 Å towards the site, and then has 1 O at 1.43 Å. At a charge of 0, with one unpaired electron and 63% of the atoms' spin on one Ag and one O, one O atom nearby moves 2.2 Å, into the empty site, and then has 2 O at 1.43 to 1.48 Å. At a charge of +1, one O atom nearby moves 1.1 Å, and then has 1 O at 1.45 Å, while one other O atom moves 1.1 Å, and 4 atoms have between them formed 2 O–O bonds of 1.45 Å. At a charge of +2, with one unpaired electron and 82% of the atoms' spin on four O, one O atom nearby moves 1.1 Å, and then has 1 O at 1.37 Å, while 3 other O atoms move 0.6 to 1.1 Å, and 4 atoms have between them formed 2 O–O bonds of 1.37 Å. At a charge of +3, one O atom nearby moves 1.1 Å towards the site, and then has 1 O at 1.32 Å, while 3 other O atoms move 0.8 to 1.1 Å towards the site, and 4 atoms have between them formed 2 O–O bonds of 1.32 Å.", "At a charge of −3 it or the atoms near it can rearrange, but the best such structure that was found misses being stable by 0.61 eV where it comes nearest: its 4 nearest O (at first 2.00 Å away) move about 0.15 Å outwards.", "By these energies the crystal can't form from O₂ at 1000 K and 1 bar (−1.10 eV for O), so the growth that needs the least of that gas is taken, whether or not it is the best.", "At a charge of +1 the defect can capture a hole from the valence-band top, which frees 1.39 eV. The atoms then move, by 3.5 amu^½ Å in mass-weighted distance, and give 0.69 eV to phonons, so the emission peaks at 0.70 eV. Of that relaxation, 0.05 eV is the correction for the cell's size, mostly for the ions' polarisation beyond it. The motion and its forces are only those within the cell. By the forces that set off that motion, the phonons' mean energy is 45 meV, and so the Huang–Rhys factor is 15. That makes the band 0.41 eV wide at half its height in the cold, and 0.49 eV at 300 K. The two states' parabolas cross 0.18 eV up, which is the classical barrier to capture without light. Any error in HSE06's gap passes into these energies. Stiff modes rule the phonons' mean energy, so the Huang–Rhys factor is a lower bound. In our tests in GaN, this method's emission peaks were 0.15 to 0.9 eV too low.", "With the Fermi level less than 0.07 eV above the valence-band top its energy is below zero, so it would form until it had pushed the Fermi level back.", "The size correction reaches 2.0 eV, so the energy at a charge of −3 is less sure. The level (+3/+2) lies inside r²SCAN's own valence band, and would leave the gap if it moved with that edge to HSE06's. The charges +1 and 0 are stable by 0.06 eV at most, which is within this method's error, so they may not all be stable. Only the nearest neighbours are listed, so longer bonds may be left out."]}, "run_times": {"this_property": ["Our DFT code, r²SCAN single point (14 atoms, 4×4×4 k-mesh): 5 s on 4 vCPUs (AMD EPYC).", "Our DFT code, HSE06 single point with band energies (14 atoms, 5×5×5 k-mesh, bands at 2 k-points): 81 s on 16 vCPUs (AMD EPYC).", "Our DFT code, r²SCAN single point with band energies (14 atoms, 5×5×5 k-mesh, bands at 4 k-points): 9 s on 4 vCPUs (AMD EPYC).", "Our DFT code, r²SCAN DFPT Γ-point phonons, permittivity and Born charges with their ground state (14 atoms, 128 k-points, further k-points of its own for the field's response): 59 s on 16 vCPUs (AMD EPYC).", "pydefect, finite-size charge corrections, 62 runs: 2 to 4 s each on 4 vCPUs, summing to 2.5 min.", "Its runs, timed or not, include those on the perfect crystal, and any on an element, but not those behind its hull of competing phases."]}}